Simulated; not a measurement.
{"formula": "HgAu2Se2", "space_group": "C2/m", "property": "orbital make-up of the electronic states", "method": {"name": "r²SCAN+rVV10, with Löwdin's projections of the states", "program": "our DFT code", "known_error": "In our tests on 61 crystals, our DFT code and VASP agreed within 0.05 eV on a centre and 1 point on a share nine times in ten, but another choice of orbitals often changes a share by 10 to 60% of itself, and typically moves a centre by 0.1 eV, or by 0.3 for an early metal's d and 0.7 for a metal's p."}, "notes": ["Our DFT code projects the states on free atoms' orbitals, made orthogonal by Löwdin's method, and our own script averages over energy, so counts and shares are approximate.", "A shell's centre is the mean energy of the middle 80% of its filled states, over all its element's atoms, and its marks are the means around their 10% and 90% points. Its count includes its share of the bonds, so a formally empty shell has one too.", "Energies are from the valence-band top, and states are counted down to −12 eV, or −17 for Hg 5d and Se 4p. A shell may have gaps between its marks, so its centre is a mean and needn't be a level. Weight in a distant band can pull a mark far out, and the centre too.", "The shares of the highest filled and the lowest empty state are means over any states that are degenerate with them. Those within 0.3 eV can differ, since a flatter band nearby can outweigh that state.", "These states are calculated without spin–orbit coupling, which would split Au 5d, Hg 5d and Se 4p.", "The remaining notes are on the crystal's structure and ground state.", "The gap in r²SCAN+rVV10 is typically 20 to 30% too narrow, by our tests."], "caution": "Some of these results are doubtful; see the notes after them.", "values": {"filled_shells": {"Hg 5d": {"electrons_per_atom": 9.9, "centre_eV": -6.88, "lower_mark_eV": -7.5, "upper_mark_eV": -5.9}, "Au 5d": {"electrons_per_atom": 9.6, "centre_eV": -3.12, "lower_mark_eV": -4.8, "upper_mark_eV": -1.8}, "Se 4p": {"electrons_per_atom": 4.6, "centre_eV": -3.07, "lower_mark_eV": -6.2, "upper_mark_eV": -0.8}}, "shares_within_0.3_eV_of_the_valence_band_top_percent": {"Se 4p": 68, "Au 5d": 19, "the rest": 13}, "shares_within_0.3_eV_of_the_conduction_band_bottom_percent": {"Se 4p": 34, "Au 5d": 4, "Hg 5d": 3, "the rest": 59}, "shares_of_the_highest_filled_state_percent": {"Se 4p": 69, "Au 5d": 21, "the rest": 10}, "shares_of_the_lowest_empty_state_percent": {"Se 4p": 46, "Hg 5d": 5, "the rest": 49}}, "structure": {"cell": {"a": 7.832, "b": 7.236, "c": 4.694, "beta": 103.47}, "sites": [["Hg", "2a", 0, 0, 0], ["Au", "4f", 0.25, 0.25, 0.5], ["Se", "4i", 0.2888, 0, 0.8532]], "relaxed_in": "r²SCAN+rVV10", "starting_structure": "a calculated one from the Open Quantum Materials Database"}, "ground_state": {"method": "r²SCAN+rVV10", "program": "our DFT code", "energy_above_hull_meV_per_atom": 37, "magnetic_order": "none"}, "notes_on_the_results": {"notes": ["The rest of the states lies in shells that aren't named, such as most elements' outer s, or in no orbital, as between the atoms. At the conduction-band bottom it is so large that the named shells are a poor description. Most metals' empty p shells aren't projected on, so their neighbours' counts and shares take in part of that weight."]}, "run_times": {"this_property": ["Our DFT code, r²SCAN+rVV10 single point with density of states (5 atoms, 150 k-points, 1,452-point k-mesh for the density of states): 9 s on 16 vCPUs (AMD EPYC)."]}}